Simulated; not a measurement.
{"formula": "YCu3Zn2", "space_group": "P6/mmm", "property": "Bader charges", "method": {"name": "r²SCAN, with Bader's analysis of the density", "program": "our DFT code", "known_error": "In our tests on over 100 crystals, our DFT code's and VASP's mean charges of an element differed by 0.01 e in the median, and by about 0.3 e at most, in perchlorates, where our DFT code's match a calculation with all the electrons."}, "notes": ["A Bader charge is not an oxidation state: in a salt it's usually smaller, and in an alloy it also counts how the atoms share the space.", "Our own script averages the atoms' charges, and gives any maximum of the density on a bond between two like atoms of a non-metal or metalloid to those atoms.", "Electrons between the atoms, as in an electride, count as an atom's unless the density has a maximum there."], "caution": "The crystal's structure or ground state is in some doubt; see the notes after the results.", "values": {"mean_charges_e": {"Y": 1.7, "Cu": -0.44, "Zn": -0.19}, "mean_basin_volumes_Å3": {"Y": 15.9, "Cu": 15.7, "Zn": 14.5}}, "structure": {"cell": {"a": 5.151, "c": 4.008}, "sites": [["Y", "1a", 0, 0, 0], ["Cu", "3g", 0.5, 0, 0.5], ["Zn", "2c", "1/3", "2/3", 0]], "relaxed_in": "r²SCAN", "starting_structure": "a calculated one from the Alexandria database"}, "ground_state": {"method": "r²SCAN", "program": "our DFT code", "energy_above_hull_meV_per_atom": 38, "magnetic_order": "none"}, "notes_on_the_results": {"notes": ["The remaining notes are on the crystal's structure and ground state.", "Another structure of this formula, one built by analogy with a form of CeCu₃Al₂, in space group Cmmm, lies 38 meV per atom below the crystal."]}, "run_times": {"this_property": ["Our DFT code, r²SCAN single point with Bader charges (6 atoms, 1,300 k-points): 31 s on 4 vCPUs (Intel Xeon)."]}}